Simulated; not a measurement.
{"formula": "Pb2(C2O4)Br2", "space_group": "C2/m", "property": "spin–orbit splittings at the band edges", "method": {"name": "r²SCAN with spin–orbit coupling", "program": "dft", "known_error": "In our tests on 11 semiconductors with no atom heavier than tellurium, r²SCAN's split-off energies were typically 5% under the measured ones (in Carrier and Wei, arXiv:cond-mat/0403409), while its gaps are usually too narrow, and its spin splittings have had only one test against measurement (Sakano et al., arXiv:1205.3005)."}, "notes": ["The bands, and so the gap, were made self-consistent with spin–orbit coupling, with no atom moved.", "The crystal has an inversion, which with time reversal keeps every level twofold, so no band's spins are split.", "Coordinates of k are in the reciprocal axes of the conventional cell.", "The remaining notes are on the crystal's structure and ground state.", "The gap in r²SCAN+rVV10 is typically 20 to 30% too narrow, by our tests.", "With spin–orbit coupling a gap in r²SCAN+rVV10 is usually too narrow, so it needn't be nearer the real one than the gap without."], "values": {"r²SCAN_gap_without_the_coupling_eV": 2.97, "r²SCAN_gap_with_the_coupling_eV": 2.84, "valence_top_at": "near k = (0.4, 0.37, −0.49)", "conduction_bottom_at": "near k = (0.22, 0, −0.22)", "valence_spin_splitting_meV": 0, "valence_spin_splitting_coefficient_α_eV_Å": 0, "conduction_spin_splitting_meV": 0, "conduction_spin_splitting_coefficient_α_eV_Å": 0}, "structure": {"cell": {"a": 5.981, "b": 5.95, "c": 9.775, "beta": 95.96}, "sites": [["Pb", "4i", 0.273, 0, 0.7361], ["C", "4g", 0, 0.1305, 0], ["O", "8j", 0.0592, 0.2278, 0.8956], ["Br", "4i", 0.2308, 0, 0.3828]], "relaxed_in": "r²SCAN+rVV10", "starting_structure": "a calculated one from the Alexandria database"}, "ground_state": {"method": "r²SCAN+rVV10", "program": "dft", "energy_above_hull_meV_per_atom": 45, "magnetic_order": "none"}, "notes_on_the_results": {"notes": ["Without the coupling, neither edge is a threefold level that lies clear of the other bands, so no split-off energy is given."]}, "run_times": {"this_property": ["r²SCAN single point, 2 runs (10 atoms): 11 s (64 k-points) and 24 s (256 k-points) on 4 vCPUs (Intel Xeon).", "r²SCAN single point with band energies (10 atoms, 64 k-points, bands at 118 k-points): 9 s on 16 vCPUs (Intel Xeon).", "r²SCAN single point with band energies, 2 runs (10 atoms, 64 k-points): 13 s (bands at 15 k-points) and 17 s (bands at 51 k-points) on 4 vCPUs (Intel Xeon).", "r²SCAN+SOC single point with band energies (10 atoms, 64 k-points, with a search for the band edges over many further k-points): 12 s on 16 vCPUs (Intel Xeon).", "Together these used 9.9 vCPU-minutes."]}}